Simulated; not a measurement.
{"material": "amorphous Sn₃₄In₃₁Zn₃₀Hf₅ oxide", "family": "amorphous oxide semiconductors", "design": {"base": "Sn", "second": "Zn", "second_percent": 30, "third": "Hf", "third_percent": 5, "fourth": "In", "fourth_percent": 31}, "nominal_atomic_percent": {"Hf": 1.96, "In": 12.18, "O": 60.71, "Sn": 13.36, "Zn": 11.79}, "method": "One cell of this glass, which learned potentials quenched from the melt and DFT then relaxed. One cell's values scatter about the glass's. Springs kept the hot anions from pairing. So fast a quench leaves more disorder than a real glass has, and the composition may really crystallise or unmix. VASP then calculated the cells in r²SCAN+rVV10 at one k-point, without spin. A cell counts as relaxed if no force is over 0.15 eV/Å. A learned potential proposes how the ions follow a strain or a field, and directions in which it slides are pinned. That can leave one cell's modulus a fifth too high. The moduli are Voigt's averages, an upper bound. Neighbours are counted within 1.32 times the cation's usual distance to its three nearest anions, and their means are over the cations. The mean bond length averages each kind of bond's median. The formation energy is from the elements' crystals and molecules, whose runs had their own cutoff and k-meshes, with no correction. The electrons' responses are plain r²SCAN's. ε∞ is from our DFT code, by perturbation theory on a 3×3×3 mesh, with the cells as VASP had relaxed them. The ions' part of κ is VASP's, with Born charges from a finite field at one k-point. The spectrum is VASP's, of independent electrons on a 3×3×3 mesh, with the empty bands raised by HSE06's shift. Tauc's line is fitted where α is 30,000 to 200,000 per cm, and no gap is given where it ends well below the cells' lowest transitions. The index is at 633 nm, from our DFT code's ε∞, with that spectrum's dispersion.", "check_against_measurements": {"summary": "Against measurements on dense films and bulk glasses of oxides and oxynitrides, this method's mean error, and its root-mean-square error in a change, were: density 1% low and 5% (45 cases); Young's modulus 18% low and 21% (29 cases); index 1% high and 3% (34 cases); dielectric constant κ 3% low and 37% (76 cases); Tauc gap 13% low and 23% (31 cases, and 1 with no value). Over amorphous materials of all sorts, they were 1% high and 2% for 50 bond lengths, and 1% high and 13% for 53 coordination numbers. No formation energy or thermal conductivity was compared. Those cases had ε∞ from VASP's finite field at one k-point, so the index and κ with our DFT code's ε∞ haven't been compared with measurements.", "properties": {"density": {"bar": "met", "least_change_taken_as_resolved": "12%"}, "Young's modulus": {"bar": "missed, with an error in a change of 21% (23% among films), against a bar of 11% and 64% for predicting no change", "least_change_taken_as_resolved": "26%"}, "refractive index": {"bar": "missed, with an error in a change of 4.1% among films, against a bar of 3.5% and 19% for predicting no change", "least_change_taken_as_resolved": "7%"}, "dielectric constant κ": {"bar": "missed, with an error in a change of 37% (45% among films), against a bar of 15% and 90% for predicting no change", "least_change_taken_as_resolved": "57%"}, "mean bond length": {"bar": "missed, with an error in a change of 2.7% among films, against a bar of 2% and 22% for predicting no change", "least_change_taken_as_resolved": "4%"}, "mean coordination number": {"bar": "missed, with an error in a change of 13% (15% among films), against a bar of 10% and 69% for predicting no change", "least_change_taken_as_resolved": "17%"}}}, "atoms_in_the_cell": {"Hf": 2, "In": 12, "O": 60, "Sn": 13, "Zn": 12}, "density_g_per_cm3": 6.897, "youngs_modulus_gpa": 131.191, "mean_coordination": 5.59, "mean_bond_length_angstrom": 2.1, "formation_energy_ev_per_atom": -1.833, "static_dielectric_constant": 17.475, "refractive_index": 2.187, "bulk_modulus_gpa": 119.294, "shear_modulus_gpa": 49.818, "electronic_dielectric_constant": 4.521, "hse06_gap_between_levels_at_gamma_ev": 2.179, "failures": [], "structure_from_the_learned_potential": {"cubic_cell_side_angstrom": 10.657, "positions_angstrom": {"Hf": [[4.777, 7.862, 3.698], [9.04, 3.898, 3.01]], "In": [[1.92, 10.461, 4.495], [7.017, 9.232, 0.995], [4.031, 0.547, 2.096], [1.572, 7.247, 5.935], [8.312, 1.367, 0.498], [5.584, 3.474, 2.487], [3.434, 4.868, 7.02], [6.275, 5.292, 5.153], [2.017, 5.43, 3.161], [3.366, 2.83, 4.478], [5.627, 0.468, 5.247], [4.765, 7.964, 7.114]], "O": [[9.148, 4.902, 1.071], [0.4, 8.589, 9.071], [2.497, 0.517, 0.556], [3.116, 6.974, 2.357], [3.579, 4.061, 2.762], [6.591, 1.736, 9.406], [9.251, 2.866, 9.983], [10.485, 5.673, 9.304], [5.382, 8.005, 1.586], [6.079, 9.787, 6.956], [2.263, 1.484, 3.159], [5.244, 5.899, 7.634], [5.763, 5.29, 0.131], [7.95, 7.39, 10.566], [1.16, 9.238, 6.069], [0.562, 10.109, 2.321], [8.498, 8.463, 2.319], [9.599, 3.051, 4.776], [8.677, 5.921, 3.364], [8.934, 1.37, 7.347], [7.378, 3.047, 1.565], [2.45, 6.704, 7.853], [5.373, 8.13, 9.153], [3.596, 7.963, 5.419], [0.335, 4.398, 3.344], [4.097, 3.23, 8.444], [9.818, 2.067, 2.085], [3.18, 9.44, 3.086], [0.868, 7.407, 3.747], [3.509, 0.764, 5.747], [10.281, 6.18, 6.19], [2.191, 5.361, 5.301], [7.783, 0.229, 2.13], [9.005, 8.789, 5.12], [5.21, 10.397, 0.572], [6.364, 1.864, 6.798], [5.483, 5.955, 3.299], [2.444, 8.52, 10.645], [4.739, 3.957, 5.657], [7.148, 3.608, 4.053], [0.404, 7.134, 0.971], [8.028, 7.03, 7.961], [0.866, 0.565, 7.73], [8.725, 9.525, 7.601], [1.731, 2.666, 8.983], [0.047, 0.716, 10.295], [7.487, 4.643, 8.92], [7.823, 0.704, 4.899], [5.816, 9.566, 3.856], [3.402, 0.197, 8.737], [7.968, 10.181, 9.95], [6.189, 7.378, 5.431], [7.738, 4.47, 6.45], [2.761, 5.517, 10.433], [5.008, 1.688, 3.558], [1.37, 3.284, 0.858], [4.419, 2.522, 0.646], [0.004, 0.634, 4.804], [2.131, 3.026, 6.205], [10.286, 3.693, 7.374]], "Sn": [[1.604, 8.4, 2.099], [2.783, 1.649, 7.476], [1.432, 6.869, 9.645], [1.583, 10.205, 9.608], [6.458, 6.419, 9.246], [9.167, 5.328, 7.687], [7.988, 2.562, 5.751], [10.435, 2.107, 8.596], [0.962, 1.373, 1.542], [10.068, 10.2, 6.312], [7.282, 0.31, 8.13], [9.109, 6.81, 1.542], [3.009, 3.55, 10.344]], "Zn": [[7.631, 8.229, 6.421], [9.279, 0.745, 3.435], [0.466, 4.112, 5.528], [7.529, 4.184, 0.083], [4.668, 6.127, 1.414], [9.7, 7.061, 4.511], [4.814, 1.109, 9.937], [10.586, 4.23, 0.009], [9.066, 8.486, 9.258], [6.102, 3.356, 8.158], [4.362, 8.694, 0.044], [7.736, 9.484, 3.793]]}}, "structure_relaxed_by_dft": {"cubic_cell_side_angstrom": 10.654, "positions_angstrom": {"Hf": [[4.773, 7.849, 3.683], [9.014, 3.892, 3.006]], "In": [[1.942, 10.445, 4.518], [7.016, 9.232, 1.006], [4.043, 0.543, 2.105], [1.567, 7.235, 5.922], [8.31, 1.372, 0.503], [5.58, 3.492, 2.488], [3.439, 4.865, 7.019], [6.286, 5.291, 5.147], [2.004, 5.424, 3.144], [3.363, 2.835, 4.477], [5.634, 0.473, 5.245], [4.75, 7.973, 7.107]], "O": [[9.151, 4.898, 1.075], [0.4, 8.595, 9.071], [2.506, 0.533, 0.552], [3.116, 6.974, 2.364], [3.555, 4.051, 2.746], [6.595, 1.734, 9.414], [9.248, 2.875, 9.984], [10.483, 5.679, 9.299], [5.387, 7.991, 1.59], [6.082, 9.774, 6.957], [2.264, 1.473, 3.175], [5.244, 5.91, 7.609], [5.749, 5.278, 0.106], [7.94, 7.382, 10.564], [1.164, 9.226, 6.088], [0.553, 10.107, 2.287], [8.509, 8.462, 2.319], [9.6, 3.025, 4.767], [8.629, 5.915, 3.359], [8.924, 1.386, 7.357], [7.379, 3.058, 1.571], [2.45, 6.703, 7.85], [5.366, 8.128, 9.148], [3.581, 7.969, 5.403], [0.31, 4.418, 3.359], [4.098, 3.227, 8.45], [9.814, 2.078, 2.083], [3.181, 9.431, 3.083], [0.856, 7.411, 3.743], [3.517, 0.758, 5.758], [10.282, 6.188, 6.187], [2.204, 5.353, 5.289], [7.788, 0.234, 2.141], [8.999, 8.776, 5.124], [5.216, 10.391, 0.582], [6.355, 1.864, 6.804], [5.468, 5.919, 3.284], [2.445, 8.519, 10.644], [4.742, 3.957, 5.652], [7.15, 3.587, 4.055], [0.404, 7.132, 0.968], [8.023, 7.036, 7.948], [0.869, 0.575, 7.72], [8.729, 9.533, 7.607], [1.736, 2.662, 8.989], [0.044, 0.718, 10.291], [7.489, 4.645, 8.903], [7.824, 0.683, 4.915], [5.794, 9.569, 3.841], [3.402, 0.181, 8.73], [7.961, 10.176, 9.956], [6.174, 7.38, 5.4], [7.761, 4.48, 6.43], [2.757, 5.521, 10.435], [5.01, 1.7, 3.561], [1.377, 3.291, 0.875], [4.426, 2.521, 0.656], [0.016, 0.611, 4.799], [2.138, 3.027, 6.211], [10.293, 3.698, 7.372]], "Sn": [[1.598, 8.401, 2.1], [2.78, 1.642, 7.479], [1.431, 6.875, 9.642], [1.581, 10.207, 9.615], [6.456, 6.42, 9.229], [9.17, 5.335, 7.682], [7.99, 2.557, 5.758], [10.432, 2.114, 8.594], [0.967, 1.379, 1.549], [10.066, 10.183, 6.308], [7.286, 0.311, 8.132], [9.104, 6.808, 1.537], [3.014, 3.55, 10.355]], "Zn": [[7.612, 8.236, 6.418], [9.288, 0.74, 3.433], [0.462, 4.108, 5.517], [7.535, 4.18, 0.072], [4.65, 6.115, 1.391], [9.677, 7.045, 4.501], [4.816, 1.106, 9.937], [10.593, 4.238, 0.013], [9.067, 8.49, 9.263], [6.099, 3.351, 8.166], [4.362, 8.694, 0.047], [7.728, 9.473, 3.795]]}}, "run_times": ["r²SCAN response to a field in our DFT code, 4 runs (97 to 102 atoms): 29 to 34 s each on one H100."]}